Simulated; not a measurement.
{"formula": "Ta4W3Fe", "space_group": "Pmmm", "property": "magnetic moments under pressure", "method": {"name": "r²SCAN, from cells of slightly less and more volume with the shape and atoms relaxed, at 0 K", "program": "dft", "known_error": "In our tests of r²SCAN on three strongly magnetic metals, the net moment's fall with pressure was within 12% of the measured one in two of them, but three times too small in YFe₂, and in 29 crystals whose d ln m/d ln V was 1 or more, another meta-GGA found no magnetic order in half, and typically differed by a factor of two in the rest."}, "notes": ["The values leave out spin–orbit coupling.", "The remaining notes are on the crystal's structure and ground state.", "r²SCAN puts the magnetic metals Cr, Fe and Co too low in energy beside many of their compounds, so one that has been made can seem unstable, most of all where that element is among its competing phases.", "r²SCAN can give a metal moments that are too large, or that the real one lacks, and can choose the wrong order."], "structure": {"cell": {"a": 3.209, "b": 4.514, "c": 8.974}, "sites": [["Ta", "1a", 0, 0, 0], ["Ta", "1c", 0, 0, 0.5], ["Ta", "2r", 0, 0.5, 0.2578], ["W", "1f", 0.5, 0.5, 0], ["W", "2s", 0.5, 0, 0.2544], ["Fe", "1h", 0.5, 0.5, 0.5]], "relaxed_in": "r²SCAN", "starting_structure": "a calculated one from the Alexandria database"}, "values": {"log_moment_slope_with_log_volume": 4.22, "hydrostatic_bulk_modulus_GPa": 241}, "ground_state": {"method": "r²SCAN", "program": "dft", "energy_above_hull_meV_per_atom": 42, "magnetic_order": "antiferromagnetic"}, "notes_on_the_results": {"notes": ["With 2% less and more volume (steps of 0.02 in ln V), and the shape and atoms relaxed, in the same magnetic order, the pressure changes by +5.03 and −4.59 GPa, which is a bulk modulus of 241 GPa. Each 1% of volume changes a by 0.34%, b by 0.34% and c by 0.32%.", "The integral of the spin density's size, which is 0.34 μB per atom, changes by −8.11% when squeezed and by +8.77% when stretched, so d ln m/d ln V is 4.22."]}, "run_times": {"this_property": ["r²SCAN relaxation in a fixed cell, 6 runs (16 atoms, 320 k-points, spin-polarised): from 39 s (1 step) to 2.5 min (4 steps) on 16 vCPUs, summing to 7.8 min."]}}